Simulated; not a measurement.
{"formula": "Ca2ZnP2", "space_group": "Cmc2_1", "property": "spontaneous polarisation and its reversal", "method": {"name": "r²SCAN, by the Berry phase along a path from a relaxed non-polar structure, at 0 K", "program": "The DFT code, with our own scripts for that structure, the path, the branch and the barrier", "known_error": "In our tests on 22 ferroelectric phases, the polarisation at 0 K was typically 28% from the one measured at finite temperature and usually too high, by half or more in all five with barriers under 5 meV per atom. At worst it was 6.6 times the measured one in SrBi₂Ta₂O₉ and 3.5 times in Sn₂P₂S₆, or 1.9 and 2.3 times other published values, which we took up only after seeing those misses. No measurement tests the barrier or the field."}, "notes": ["The polarisation is the change from the reference, a non-polar structure halfway to the reversed crystal, on the one branch that the Berry phase follows over 7 points of a path from there to the crystal, which are interpolated and not relaxed. It is the charge that this route carries, and one that moves other atoms, or turns whole molecules, can give another size or the opposite sign.", "The reference was relaxed with its symmetry held, and is given with its own axes, origin and order of sites.", "The shifts of the crystal's sites run from the reference to the crystal, and are measured from the mean of the P atoms.", "The reference is the top of the path. Another route could be easier.", "The ideal field comes from the path's steepest slope of the energy against the polarisation, with the whole crystal turning over at once. Real crystals switch at far lower fields, by moving the walls between domains, if they don't break down first.", "Of five far references that were found, DFT was given only the two that a learned potential, PET-OMat, chose after relaxing each itself. No value here is the potential's.", "References were sought only in the crystal's primitive cell. An antipolar order that needs a larger cell wasn't tried, and could lie far lower, even below the crystal.", "The remaining notes are on the crystal's structure and ground state.", "The gap in r²SCAN is typically 20 to 30% too narrow, by our tests."], "caution": "Some of these results are doubtful; see the notes after them.", "values": {"spontaneous_polarisation_μC_per_cm2": 13.4, "switching_barrier_upper_bound_meV_per_atom": 68.5, "polar_well_depth_upper_bound_meV_per_atom": 68.5, "ideal_switching_field_upper_bound_MV_per_cm": 54.4, "its_components_along_the_axes_μC_per_cm2": {"c": -13.4}, "quanta_between_branches_μC_per_cm2": {"c": 51.0}, "shifts_along_the_polarisation_Å": {"Ca1": 0.11, "Ca2": -0.47, "Zn": 0.8, "P1": 0.2, "P2": -0.2}, "reference_band_gap_eV": 0.84, "reference_energy_above_the_crystal_meV_per_atom": 68.5, "reference_structure": {"space_group": "Cmcm", "cell": {"a": 4.099, "b": 15.521, "c": 7.055}, "sites": [["Ca", "4a", 0, 0, 0], ["Ca", "4c", 0, 0.1986, 0.25], ["Zn", "4c", 0, 0.4062, 0.25], ["P", "4c", 0, 0.5624, 0.25], ["P", "4c", 0, 0.832, 0.25]]}}, "structure": {"cell": {"a": 4.064, "b": 15.467, "c": 6.993}, "sites": [["Ca", "4a", 0, 0.0326, 0], ["Ca", "4a", 0, 0.2041, 0.333], ["Zn", "4a", 0, 0.4054, 0.1513], ["P", "4a", 0, 0.1695, 0.7367], ["P", "4a", 0, 0.4379, 0.7944]], "relaxed_in": "r²SCAN", "starting_structure": "a calculated one, made by putting other elements into a structure from the Materials Project or the Crystallography Open Database and relaxing it with the learned potential PET-OMat"}, "ground_state": {"method": "r²SCAN", "program": "dft", "energy_above_hull_meV_per_atom": 0, "magnetic_order": "none"}, "notes_on_the_results": {"notes": ["The path has a gap at every point that was calculated.", "The search went on to far references, which take a large shear, or a shift of over 1.2 Å for some atom or 0.56 Å as a root mean square. Their paths' values are printed only for comparison, since a real crystal may well not switch by so long a route.", "A far one, in space group P2_1/c, lies 178 meV per atom above the crystal. Its unrelaxed path's barrier is 210 meV per atom, and it carries 13.4 μC/cm².", "A far one, in space group P2_1/c, lies 189 meV per atom above the crystal. Its unrelaxed path's barrier is 258 meV per atom, and it carries 88.5 μC/cm²."]}, "run_times": {"this_property": ["r²SCAN relaxation, 6 runs (10 atoms): from 12 s (40 k-points, 3 steps) to 26 s (54 k-points, 7 steps) on 4 vCPUs (AMD EPYC), summing to 1.7 min.", "r²SCAN single point, 3 runs (10 atoms): from 12 s (162 k-points) to 16 s (168 k-points) on 4 vCPUs (AMD EPYC), summing to 44 s.", "r²SCAN single point with band energies, 3 runs (10 atoms): from 8 s (144 k-points, bands at 143 k-points) to 9 s (54 k-points, bands at 94 k-points) on 16 vCPUs (AMD EPYC), summing to 25 s.", "r²SCAN single point with band energies, 8 runs (10 atoms): from 9 s (40 k-points, bands at 24 k-points) to 16 s (144 k-points, bands at 8 k-points) on 4 vCPUs (AMD EPYC), summing to 1.7 min.", "r²SCAN single point with Berry-phase polarisation, 8 runs (10 atoms): from 19 s to 31 s (both of those: 405 k-points) on 4 vCPUs (AMD EPYC), summing to 3.6 min.", "r²SCAN single point with Berry-phase polarisation, 20 runs (10 atoms): from 11 s (320 k-points) to 19 s (405 k-points) on 16 vCPUs (AMD EPYC), summing to 4.9 min.", "The learned potential PET-OMat, screening of polarisation-switching paths (10 atoms, 5 paths): 15 s on 4 vCPUs (Intel Xeon).", "Together these used 2.0 vCPU-hours."]}}